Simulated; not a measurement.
{"formula": "Ba3Zn3(TeO6)(PO4)2", "space_group": "P321", "property": "Bader charges", "method": {"name": "r²SCAN, with Bader's analysis of the density", "program": "our DFT code", "known_error": "In our tests on over 100 crystals, our DFT code's and VASP's mean charges of an element differed by 0.01 e in the median, and by about 0.3 e at most, in perchlorates, where our DFT code's match a calculation with all the electrons."}, "notes": ["Sites are numbered by element in the order of the structure's list, and are given only where an element's atoms differ by 0.05 e or more.", "A Bader charge is not an oxidation state: in a salt it's usually smaller, and in an alloy it also counts how the atoms share the space.", "Our own script averages the atoms' charges, and gives any maximum of the density on a bond between two like atoms of a non-metal or metalloid to those atoms.", "The values leave out spin–orbit coupling.", "The remaining notes are on the crystal's structure and ground state.", "The gap in r²SCAN is typically 20 to 30% too narrow, by our tests."], "structure": {"cell": {"a": 8.485, "c": 5.296}, "sites": [["Ba", "3e", 0.438, 0, 0], ["Zn", "3f", 0.7656, 0, 0.5], ["P", "2d", "1/3", "2/3", 0.5351], ["Te", "1a", 0, 0, 0], ["O", "2d", "1/3", "2/3", 0.2464], ["O", "6g", 0.0983, 0.2164, 0.207], ["O", "6g", 0.188, 0.7072, 0.645]], "relaxed_in": "r²SCAN", "starting_structure": "a measured one from the Crystallography Open Database"}, "values": {"mean_charges_e": {"Ba": 1.67, "Zn": 1.36, "P": 3.86, "Te": 3.43, "O": -1.45}, "charges_of_unlike_sites_e": {"O1": -1.59, "O2": -1.29, "O3": -1.56}, "mean_basin_volumes_Å3": {"Ba": 24.5, "Zn": 10.3, "P": 2.9, "Te": 8.4, "O": 15.1}}, "ground_state": {"method": "r²SCAN", "program": "our DFT code", "energy_above_hull_meV_per_atom": 0, "magnetic_order": "none"}, "run_times": {"this_property": ["Our DFT code, r²SCAN single point with Bader charges (23 atoms, 144 k-points): 35 s on 4 vCPUs (AMD EPYC)."]}}